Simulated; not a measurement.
{"formula": "FeTe", "space_group": "Cmme", "property": "relaxed structure and formation energy", "method": {"name": "r²SCAN+rVV10", "program": "dft", "known_error": "On layered crystals in our tests, it missed measured formation enthalpies by 0.08 eV per atom and volumes by 1.9% on average. Its competing phases and elements may have used any of our builds. Put on one zero, their energies agreed within 0.13 meV per atom in nine of ten, but about one magnetic run in fifty ended in another state."}, "notes": ["The values with spin–orbit coupling rest on a further run, with no atom moved and the spins started along c. All the others leave it out.", "The hull is built from a list of measured and predicted phases of these elements, in the same method. Most of those were relaxed by a learned potential and then loosely by DFT, which in a few left the potential's cell as it was.", "In our tests the cohesive energies of 22 transition metals missed by 0.4 eV per atom on average, and a compound carries its elements' errors in proportion.", "The formation energy is relative to ferromagnetic bcc Fe and trigonal Te.", "Its gap is called direct or indirect in the zone of the magnetic cell, which is twice as large as the crystal's primitive cell and folds its bands.", "In square sheets of Fe in tetrahedra, r²SCAN gives moments that are too large, and often a gap. Real crystals with such sheets are mostly metals, with smaller moments or, as in FeSe and LiFeAs, no magnetic order.", "r²SCAN+rVV10 can choose the wrong magnetic order, or give one to a crystal that really has none."], "caution": "Some of these results are doubtful; see the notes after them.", "structure": {"cell": {"a": 5.499, "b": 5.883, "c": 6.217}, "sites": [["Fe", "4a", 0.25, 0, 0], ["Te", "4g", 0, 0.25, 0.2675]], "relaxed_in": "r²SCAN+rVV10", "before_relaxation": {"source": "a calculated one from the Open Quantum Materials Database", "space_group": "Pmmn", "origin_choice": 2, "cell": {"a": 3.379, "b": 3.801, "c": 6.84}, "sites": [["Fe", "2a", 0.25, 0.25, 0.0114], ["Te", "2b", 0.25, 0.75, 0.2745]]}}, "values": {"formation_energy_eV_per_atom": -0.103, "energy_above_hull_meV_per_atom": 0, "cohesive_energy_eV_per_atom": 3.82, "band_gap_eV": 0.46, "gap_is_direct": false, "least_direct_gap_eV": 0.48, "density_g_per_cm3": 6.06, "volume_Å3_per_atom": 25.14, "magnetic_order": "antiferromagnetic", "kind_of_order_is_decided_in_this_method": true, "net_moment_μB_per_formula_unit": 0.0, "formation_energy_with_spin_orbit_eV_per_atom": -0.095, "band_gap_with_spin_orbit_eV": 0.47, "dimensions_of_bonding": 2, "is_polar": false, "nearest_neighbours_Å": {"Fe–Te": 2.61}, "neighbours": {"Fe": "4 Te at 2.61 Å and 4 Fe (2 at 2.75 and 2 at 2.94 Å) [FeTe₄ tetrahedron, angles 101 to 116°]", "Te": "4 Fe at 2.61 Å"}, "lowest_mixture_of_other_formulas": [{"formula": "FeTe2", "space_group": "Pnnm", "share_of_atoms": 0.75, "formation_energy_eV_per_atom": -0.103, "structure_is_from": "the Materials Project"}, {"formula": "Fe", "share_of_atoms": 0.25}], "energy_above_that_mixture_meV_per_atom": -26}, "measured": ["Measured on FeTe (P4/nmm): cohesive energy 650 kJ/mol, or 3.37 eV per atom (heats of formation).", "Measured on FeTe (P4/nmm): cohesive energy 650 kJ/mol (heats of formation).", "Measured on FeTe (P4/nmm): density 6.8 g/cm³.", "Measured on FeTe (tetragonal, P4/nmm): density 6.8 g/cm³ (298 K).", "Measured on FeTe (P63/mmc): volume 17.67 Å³/atom (diffraction)."], "notes_on_the_results": {"notes": ["DFT reaches this structure both by itself and after a learned potential has taken the relaxation's first steps. No distortion of lower symmetry was looked for, except any that an order of spins or orbitals brings, so the crystal may be unstable against one.", "The crystal's relaxation began in space group Pmmn with 4 atoms in the primitive cell, and didn't keep that symmetry.", "Through its 4 Te, Fe shares edges with 4 Fe, and corners with 4 Fe (Fe–Te–Fe 101°).", "The strongest bonds, judged by their lengths, form layers, and the shortest contact between those is Te–Te at 3.99 Å.", "Only estimates put some other structures of this formula higher, so one may still be lower. They rest partly on a stored DFT result in the DFT code's r²SCAN, shifted by a fit to the scale of the DFT code's r²SCAN+rVV10, and partly on a structure that a learned potential relaxed, and DFT didn't."]}, "run_times": {"relaxation_and_ground_state": ["The learned potential PET-OMat, first guess at the structure, which DFT may not use (4 atoms): 9 s on 4 vCPUs (AMD EPYC).", "r²SCAN+rVV10 single point, 15 runs: from 7 s (4 atoms, 100 k-points, spin-polarised) to 18 s (8 atoms, 256 k-points, spin-polarised, light settings) on 4 vCPUs (Intel Xeon), summing to 3.2 min.", "r²SCAN+rVV10 single point, 16 runs (spin-polarised, light settings): from 6 s (8 atoms, 250 k-points) to 21 s (16 atoms, 128 k-points) on 16 vCPUs (Intel Xeon), summing to 2.8 min.", "r²SCAN+rVV10 relaxation, 23 runs (spin-polarised): from 9 s (8 atoms, 200 k-points, 2 steps) to 1.9 min (8 atoms, 1,200 k-points, 8 steps) on 16 vCPUs, summing to 13 min.", "r²SCAN+rVV10 relaxation, 3 runs (4 atoms): from 16 s (432 k-points, 8 steps) to 21 s (400 k-points, 5 steps) on 4 vCPUs (Intel Xeon), summing to 55 s.", "r²SCAN+rVV10 single point, 5 runs (4 atoms, spin-polarised): from 19 s (96 k-points) to 38 s (490 k-points, light settings) on 4 vCPUs (Intel Xeon), summing to 2.1 min.", "r²SCAN+rVV10 single point (8 atoms, 243 k-points, spin-polarised, light settings): 25 s on 16 vCPUs (Intel Xeon).", "r²SCAN+rVV10 single point with band energies, 3 runs (8 atoms, 200 k-points, spin-polarised): from 10 s (bands at 16 k-points) to 24 s (bands at 116 k-points) on 16 vCPUs, summing to 44 s.", "r²SCAN+rVV10 single point with band energies (8 atoms, 72 k-points, bands at 11 k-points, spin-polarised): 18 s on 4 vCPUs (Intel Xeon).", "r²SCAN+rVV10+SOC single point with band energies (8 atoms, 72 k-points, bands at 11 k-points): 21 s on 16 vCPUs (Intel Xeon).", "Together these used 5.1 vCPU-hours."]}}